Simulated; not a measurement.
{"material": "P6₃/mmc Zr(0001) on P-62m TaN(11-20)", "family": "joints between two conductors", "design": {"substrate": "TaN", "film": "Zr", "fit": 1}, "method": "One abrupt interface between two stoichiometric slabs in vacuum, at 0 K, with the film strained to the substrate. Indices are on the axes of each space group's standard setting. Each crystal was relaxed beforehand in r²SCAN+rVV10 in VASP. The learned potential PET-MAD ranked its faces and endings, and with D3 chose the arrangement, and but for magnetic metals and some other magnets set the film's thinning and inner displacements and each slab's far face, which DFT holds as they are. r²SCAN+rVV10 in our DFT code (PAW, 480 eV, dipole correction) relaxed up to 6 Å on each side of the interface, and the same atoms of each slab alone, for up to three pairs of endings. The values are those of the pair with the highest work of separation less the cost of its two cuts, which is the potential's less what the bare slabs gain in DFT. That pair's bare substrate is then looked up in a table, made once beforehand, of the slabs that this library's calculations relaxed for the same cut of that face. The lowest in the same cell and on the same k-mesh is taken, unless one on another mesh, or in a smaller cell that tiles this one, is clearly lower. Any with more paired anions is passed over. The table's slab is run as it stands, in this cell and on this k-mesh, and here it's 0.44 J/m² lower than the search's own. So the work of separation, the substrate's bare levels and the contact potential are that slab's. The bare film is the search's own, and may not be its lowest.", "check_against_measurements": {"summary": "The works were compared with published values for 30 pairs. The 6 pairs of solid elements, whose values rest on estimated surface energies, were 0.27 J/m² off (root mean square), but the 24 of a metal on a carbide, nitride or boride, mostly measured as liquid drops and then raised by 28% (the median by which the solid metals' calculated surface energies exceed their liquids' measured surface tensions), were 1.3 J/m² too high on average, and their differences hardly beat predicting none (1.15 against 1.26 J/m²). The work functions of 41 faces, nearly all of elements, were 0.31 eV off, and 0.11 eV too low on average. Works between other compounds, and the distance, are unchecked. About a fifth of the library was added after this comparison: most of its magnets, ordered alloys and semimetals, every crystal of over 24 atoms, and those with Pr, Nd or a noble gas.", "properties": {"work of separation": {"bar": "missed, with an error in a change of 1.18 J/m², against a bar of 0.45 and 1.44 for predicting no change", "least_change_taken_as_resolved": "1.45 J/m²"}, "contact potential": {"bar": "missed, with an error in a change of 0.41 eV, against a bar of 0.30 and 0.82 for predicting no change", "least_change_taken_as_resolved": "0.45 eV"}}}, "warnings": ["Nothing tests how far the two crystals would react in time, or whether this interface could be grown. Other faces, endings or oxygen contents can give very different values."], "caution": "Some of these results are doubtful; see the notes after them.", "substrate": {"formula": "TaN", "space_group": "P-62m", "lattice_lengths_A": [5.193, 5.193, 2.905], "face": "(11-20)", "cells_in_the_ending": 1, "outer_planes_before_relaxing": "N₂, N at 0.5 Å, Ta₃ at 1.0 Å, N₂ at 2.6 Å", "on_the_relaxed_bare_face": "each element's outermost atom lies at a depth of 0.0 Å for N and 0.6 Å for Ta", "bare_work_function_eV": 5.09}, "film": {"formula": "Zr", "space_group": "P6_3/mmc", "lattice_lengths_A": [3.236, 3.236, 5.14], "face": "(0001)", "cells_in_the_ending": 1, "outer_planes_before_relaxing": "Zr, Zr at 2.6 Å", "note": "The lattice lengths are the unstrained crystal's, and the bare levels the strained film's.", "bare_work_function_eV": 4.42}, "fit": "12 cells of Zr(0001) on 4 of TaN(11-20), with [1-210] along [1-101], in 104.5 Å² and 180 atoms; the film is strained by +0.0% and −4.0% in the plane and +1.3% along its normal", "values": {"work_of_separation_J_per_m2": null, "shortest_distance_across_A": 2.12, "contact_potential_eV": -0.67}, "standard_errors": {}, "definitions": {"work_of_separation_J_per_m2": "The energy to part the interface into two relaxed slabs, with the film still strained.", "shortest_distance_across_A": "The shortest distance between an atom of the substrate and one of the film.", "contact_potential_eV": "The film's work function less the substrate's, on the bare faces that join."}, "search": ["TaN ends, before relaxing and in one cell of its face, in N₂, N at 0.5 Å, Ta₃ at 1.0 Å, N₂ at 2.6 Å", "Zr ends, before relaxing and in one cell of its face, in Zr, Zr at 2.6 Å"], "other_endings": [], "bonding": "shortest distance across 2.12 Å (Zr–N, the film's atom first); contacts within 1.17 times their covalent radii and 0.7 Å of both atoms' shortest: Zr–N 19.1 per nm² at 2.12–2.23 Å", "structure": {"cell_A": [[2.905, 8.994, 0.0], [-11.62, 0.0, 0.0], [0.0, 0.0, 38.4]], "symbols": "Ta Ta Ta N N N Ta Ta Ta N N N Ta Ta Ta N N N Ta Ta Ta N N N Ta Ta Ta N N N Ta Ta Ta N N N Ta Ta Ta N N N Ta Ta Ta N N N Ta Ta Ta N N N Ta Ta Ta N N N Ta Ta Ta N N N Ta Ta Ta N N N Ta Ta Ta N N N Ta Ta Ta N N N Ta Ta Ta N N N Ta Ta Ta N N N Ta Ta Ta N N N Ta Ta Ta N N N Ta Ta Ta N N N Ta Ta Ta N N N Zr Zr Zr Zr Zr Zr Zr Zr Zr Zr Zr Zr Zr Zr Zr Zr Zr Zr Zr Zr Zr Zr Zr Zr Zr Zr Zr Zr Zr Zr Zr Zr Zr Zr Zr Zr Zr Zr Zr Zr Zr Zr Zr Zr Zr Zr Zr Zr Zr Zr Zr Zr Zr Zr Zr Zr Zr Zr Zr Zr", "substrate_atoms": 120, "positions_from_the_learned_potential_A": [[-8.71, 0.01, 7.46], [-7.26, 6.02, 7.81], [-7.26, 3.0, 7.81], [-8.71, 4.51, 7.72], [-8.72, 7.41, 8.65], [-8.71, 1.61, 8.65], [-8.72, 4.5, 10.09], [-7.26, 1.49, 10.25], [-7.26, 7.51, 10.25], [-8.71, 0.0, 10.82], [-8.71, 2.79, 11.2], [-8.71, 6.21, 11.2], [-8.71, 0.0, 12.81], [-7.26, 6.0, 12.81], [-7.26, 3.0, 12.81], [-8.71, 4.5, 13.37], [-8.71, 7.23, 13.83], [-8.71, 1.77, 13.83], [-8.72, 4.49, 15.4], [-7.26, 1.48, 15.42], [-7.26, 7.51, 15.42], [-5.81, 8.99, 16.05], [-8.71, 2.72, 16.39], [-8.72, 6.26, 16.39], [-5.81, 8.99, 18.12], [-7.27, 5.99, 17.96], [-7.25, 2.99, 17.96], [-8.72, 4.49, 18.49], [-8.74, 7.11, 19.03], [-8.69, 1.87, 19.04], [-5.81, 0.01, 7.46], [-4.36, 6.02, 7.81], [-4.36, 3.0, 7.81], [-5.81, 4.51, 7.72], [-5.81, 7.41, 8.65], [-5.81, 1.61, 8.65], [-5.81, 4.5, 10.09], [-4.36, 1.49, 10.25], [-4.36, 7.51, 10.25], [-5.81, 0.0, 10.82], [-5.81, 2.79, 11.2], [-5.81, 6.21, 11.2], [-5.81, 0.0, 12.81], [-4.36, 6.0, 12.81], [-4.36, 3.0, 12.81], [-5.81, 4.5, 13.37], [-5.81, 7.23, 13.83], [-5.81, 1.77, 13.83], [-5.81, 4.49, 15.4], [-4.36, 1.48, 15.43], [-4.36, 7.51, 15.42], [-2.9, 8.99, 16.06], [-5.8, 2.73, 16.4], [-5.81, 6.25, 16.39], [-5.81, 0.0, 18.14], [-4.36, 6.0, 17.97], [-4.35, 2.99, 17.98], [-5.81, 4.5, 18.5], [-5.84, 7.12, 19.02], [-5.78, 1.87, 19.06], [-2.9, 0.01, 7.46], [-1.45, 6.02, 7.81], [-1.45, 3.0, 7.81], [-2.9, 4.51, 7.72], [-2.91, 7.41, 8.65], [-2.9, 1.61, 8.65], [-2.9, 4.5, 10.09], [-1.45, 1.49, 10.25], [-1.45, 7.51, 10.25], [-2.9, 0.0, 10.82], [-2.9, 2.79, 11.2], [-2.9, 6.21, 11.2], [-2.9, 0.0, 12.81], [-1.45, 6.0, 12.81], [-1.45, 3.0, 12.81], [-2.9, 4.5, 13.37], [-2.9, 7.23, 13.83], [-2.9, 1.77, 13.83], [-2.9, 4.49, 15.4], [-1.45, 1.48, 15.42], [-1.45, 7.51, 15.43], [-0.0, 8.99, 16.06], [-2.9, 2.73, 16.4], [-2.91, 6.25, 16.39], [-0.01, 8.98, 18.14], [-1.46, 5.99, 17.97], [-1.45, 2.98, 17.97], [-2.91, 4.49, 18.53], [-2.92, 7.12, 19.04], [-2.9, 1.85, 19.04], [0.0, 0.01, 7.46], [1.45, 6.02, 7.81], [-10.17, 3.0, 7.81], [0.0, 4.51, 7.72], [-0.0, 7.41, 8.65], [0.0, 1.61, 8.65], [-0.0, 4.5, 10.09], [-10.16, 1.49, 10.25], [1.45, 7.51, 10.25], [-11.62, 0.0, 10.82], [0.0, 2.79, 11.2], [0.0, 6.21, 11.2], [0.0, 0.0, 12.81], [1.45, 6.0, 12.81], [-10.17, 3.0, 12.81], [-0.0, 4.5, 13.37], [0.0, 7.23, 13.83], [0.0, 1.77, 13.83], [-0.0, 4.49, 15.4], [-10.17, 1.48, 15.42], [1.45, 7.51, 15.42], [2.9, 8.99, 16.05], [0.0, 2.72, 16.39], [-0.01, 6.26, 16.39], [2.9, 8.98, 18.12], [1.44, 5.99, 17.96], [-10.16, 2.98, 17.96], [-0.0, 4.48, 18.5], [-0.04, 7.11, 19.06], [0.03, 1.86, 19.02], [1.23, 8.48, 30.94], [-8.62, 8.1, 28.49], [1.24, 8.54, 25.86], [2.85, 8.91, 23.21], [-1.4, 1.43, 20.62], [-10.15, 0.24, 30.94], [-5.47, 8.85, 28.49], [-10.14, 0.29, 25.86], [-8.63, 0.1, 23.23], [-10.14, 1.45, 20.63], [-7.0, 0.99, 30.94], [-5.23, 0.6, 28.49], [-7.0, 1.04, 25.86], [-5.64, 0.54, 23.28], [-7.23, 1.51, 20.63], [-3.86, 1.74, 30.94], [-2.08, 1.35, 28.49], [-3.85, 1.79, 25.86], [-2.07, 2.5, 23.25], [-4.29, 1.56, 20.71], [-0.71, 2.49, 30.94], [-10.55, 2.1, 28.49], [-0.7, 2.54, 25.86], [-10.65, 2.9, 23.23], [0.0, 4.45, 20.6], [-9.18, 3.24, 30.94], [-7.41, 2.85, 28.49], [-9.17, 3.29, 25.86], [-7.58, 3.12, 23.25], [-8.72, 4.48, 20.6], [-6.03, 3.99, 30.94], [-4.26, 3.6, 28.49], [-6.03, 4.04, 25.86], [-4.62, 3.59, 23.29], [-5.81, 4.56, 20.6], [-2.89, 4.73, 30.94], [-1.11, 4.35, 28.49], [-2.88, 4.79, 25.86], [-1.12, 5.49, 23.24], [-2.9, 4.52, 20.65], [0.26, 5.48, 30.94], [-9.59, 5.1, 28.49], [0.27, 5.54, 25.86], [1.83, 5.89, 23.24], [1.42, 7.46, 20.64], [-8.21, 6.23, 30.94], [-6.44, 5.85, 28.49], [-8.21, 6.29, 25.86], [-6.72, 6.11, 23.27], [-7.29, 7.51, 20.64], [-5.07, 6.98, 30.94], [-3.29, 6.6, 28.49], [-5.06, 7.04, 25.86], [-3.68, 6.57, 23.3], [-4.41, 7.55, 20.62], [-1.92, 7.73, 30.94], [-0.14, 7.35, 28.49], [-1.91, 7.79, 25.86], [-0.11, 8.52, 23.23], [-1.52, 7.48, 20.7]], "relaxed_positions_A": [[-8.71, 0.01, 7.46], [-7.26, 6.02, 7.81], [-7.26, 3.0, 7.81], [-8.71, 4.51, 7.72], [-8.72, 7.41, 8.65], [-8.71, 1.61, 8.65], [-8.72, 4.5, 10.09], [-7.26, 1.49, 10.25], [-7.26, 7.51, 10.25], [-8.71, 0.0, 10.82], [-8.71, 2.79, 11.2], [-8.71, 6.21, 11.2], [-8.71, 0.0, 12.81], [-7.26, 6.0, 12.81], [-7.26, 3.0, 12.81], [-8.71, 4.5, 13.37], [-8.71, 7.23, 13.83], [-8.71, 1.77, 13.83], [-8.71, 4.5, 15.4], [-7.26, 1.49, 15.41], [-7.26, 7.51, 15.41], [-5.81, 8.99, 16.0], [-8.71, 2.73, 16.4], [-8.72, 6.27, 16.4], [-5.81, 9.0, 18.08], [-7.27, 6.0, 17.98], [-7.25, 2.99, 17.98], [-8.71, 4.49, 18.54], [-8.72, 7.15, 19.02], [-8.7, 1.84, 19.03], [-5.81, 0.01, 7.46], [-4.36, 6.02, 7.81], [-4.36, 3.0, 7.81], [-5.81, 4.51, 7.72], [-5.81, 7.41, 8.65], [-5.81, 1.61, 8.65], [-5.81, 4.5, 10.09], [-4.36, 1.49, 10.25], [-4.36, 7.51, 10.25], [-5.81, 0.0, 10.82], [-5.81, 2.79, 11.2], [-5.81, 6.21, 11.2], [-5.81, 0.0, 12.81], [-4.36, 6.0, 12.81], [-4.36, 3.0, 12.81], [-5.81, 4.5, 13.37], [-5.81, 7.23, 13.83], [-5.81, 1.77, 13.83], [-5.81, 4.5, 15.4], [-4.36, 1.49, 15.41], [-4.36, 7.51, 15.42], [-2.9, 9.0, 16.01], [-5.81, 2.73, 16.4], [-5.81, 6.27, 16.4], [-5.81, 0.01, 18.09], [-4.36, 6.0, 17.99], [-4.35, 2.99, 17.98], [-5.81, 4.5, 18.54], [-5.82, 7.16, 19.03], [-5.79, 1.84, 19.04], [-2.9, 0.01, 7.46], [-1.45, 6.02, 7.81], [-1.45, 3.0, 7.81], [-2.9, 4.51, 7.72], [-2.91, 7.41, 8.65], [-2.9, 1.61, 8.65], [-2.9, 4.5, 10.09], [-1.45, 1.49, 10.25], [-1.45, 7.51, 10.25], [-2.9, 0.0, 10.82], [-2.9, 2.79, 11.2], [-2.9, 6.21, 11.2], [-2.9, 0.0, 12.81], [-1.45, 6.0, 12.81], [-1.45, 3.0, 12.81], [-2.9, 4.5, 13.37], [-2.9, 7.23, 13.83], [-2.9, 1.77, 13.83], [-2.9, 4.5, 15.4], [-1.45, 1.49, 15.41], [-1.45, 7.51, 15.41], [-0.0, 8.99, 16.01], [-2.9, 2.73, 16.4], [-2.91, 6.27, 16.41], [-0.0, 8.99, 18.08], [-1.46, 6.01, 17.98], [-1.45, 2.99, 17.98], [-2.9, 4.5, 18.56], [-2.91, 7.16, 19.04], [-2.91, 1.83, 19.03], [0.0, 0.01, 7.46], [1.45, 6.02, 7.81], [-10.17, 3.0, 7.81], [0.0, 4.51, 7.72], [-0.0, 7.41, 8.65], [0.0, 1.61, 8.65], [0.0, 4.5, 10.09], [-10.16, 1.49, 10.25], [1.45, 7.51, 10.25], [-11.62, 0.0, 10.82], [0.0, 2.79, 11.2], [0.0, 6.21, 11.2], [0.0, 0.0, 12.81], [1.45, 6.0, 12.81], [-10.17, 3.0, 12.81], [0.0, 4.5, 13.37], [0.0, 7.23, 13.83], [0.0, 1.77, 13.83], [-0.0, 4.5, 15.4], [-10.17, 1.49, 15.41], [1.45, 7.51, 15.41], [2.9, 8.99, 16.0], [0.0, 2.73, 16.4], [-0.0, 6.27, 16.4], [2.91, 8.99, 18.08], [1.44, 6.0, 17.98], [-10.16, 2.99, 17.97], [-0.0, 4.5, 18.53], [-0.02, 7.15, 19.04], [0.01, 1.84, 19.03], [1.18, 8.58, 31.02], [-8.66, 8.19, 28.57], [1.19, 8.63, 25.94], [2.84, 8.99, 23.26], [-1.44, 1.42, 20.61], [-10.2, 0.33, 31.02], [-5.52, 8.94, 28.57], [-10.19, 0.39, 25.94], [-8.66, 0.06, 23.28], [-10.16, 1.46, 20.63], [-7.05, 1.08, 31.02], [-5.27, 0.7, 28.57], [-7.04, 1.14, 25.94], [-5.67, 0.53, 23.28], [-7.25, 1.48, 20.63], [-3.9, 1.83, 31.02], [-2.13, 1.45, 28.57], [-3.89, 1.88, 25.94], [-1.98, 2.58, 23.24], [-4.31, 1.56, 20.69], [-0.75, 2.58, 31.02], [-10.6, 2.2, 28.57], [-0.75, 2.63, 25.94], [-10.62, 2.95, 23.25], [0.02, 4.41, 20.64], [-9.23, 3.33, 31.02], [-7.45, 2.95, 28.57], [-9.22, 3.38, 25.94], [-7.54, 3.04, 23.29], [-8.72, 4.49, 20.66], [-6.08, 4.08, 31.02], [-4.31, 3.7, 28.57], [-6.07, 4.13, 25.94], [-4.59, 3.57, 23.33], [-5.84, 4.58, 20.66], [-2.93, 4.83, 31.02], [-1.16, 4.44, 28.57], [-2.93, 4.88, 25.94], [-1.13, 5.58, 23.2], [-2.9, 4.53, 20.68], [0.21, 5.58, 31.02], [-9.63, 5.19, 28.57], [0.22, 5.63, 25.94], [1.83, 5.91, 23.3], [1.45, 7.46, 20.64], [-8.26, 6.33, 31.02], [-6.48, 5.94, 28.57], [-8.25, 6.38, 25.94], [-6.74, 6.06, 23.28], [-7.28, 7.52, 20.63], [-5.11, 7.08, 31.02], [-3.34, 6.69, 28.57], [-5.1, 7.13, 25.94], [-3.75, 6.58, 23.4], [-4.38, 7.54, 20.62], [-1.96, 7.83, 31.02], [-0.19, 7.44, 28.57], [-1.96, 7.88, 25.94], [-0.04, 8.58, 23.17], [-1.49, 7.52, 20.68]], "largest_force_eV_per_A": 0.06}, "notes_on_the_results": {"warnings": ["The joined cell has rearranged, moving an atom of Zr in Zr by 2.2 Å, and another search could end elsewhere.", "Alone, the slab of TaN has rearranged, moving an atom of Ta by 1.5 Å. Its bare levels are that slab's, and the work is measured against it.", "In the joined cell, through much of the slab of Zr, some distances between neighbours have changed by about 0.5 Å beyond any strain, so it may no longer have the structure that is named.", "The method joins the film to the table's slab again only where under 0.5 J/m² of work is left, so this joined cell is the search's own, and may not be the lowest. A lower one would have a higher work, and could have another line-up and dipole.", "The comparison with measurements had each search's own bare slabs and joined cell, so it doesn't test a work that is found this way."], "why_null": "Values of work_of_separation_J_per_m2 that aren't known to be sound are left out."}, "run_times": ["structure search with the learned potential PET-MAD and D3 (180 atoms): 299 s on 16 vCPUs (Intel Xeon).", "r²SCAN+rVV10 relaxation of a slab in our DFT code, 3 runs (60 to 180 atoms): 83 to 806 s each on 16 vCPUs (Intel Xeon).", "r²SCAN+rVV10 single point of a slab in our DFT code (180 atoms): 257 s on 60 vCPUs (AMD EPYC).", "r²SCAN+rVV10 single point of a slab in our DFT code, 2 runs (60 to 120 atoms): 128 to 137 s each on 16 vCPUs (AMD EPYC, Intel Xeon).", "r²SCAN+rVV10 single point of the table's slab in our DFT code (120 atoms): 383 s on 16 vCPUs (Intel Xeon)."]}